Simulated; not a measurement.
{"formula": "AgZn5Al", "space_group": "C2/c", "property": "relaxed structure and formation energy", "method": {"name": "r²SCAN", "program": "dft", "known_error": "On alloys and other crystals with few anions or none in our tests, it missed measured formation enthalpies by 0.05 eV per atom and volumes by 1.5% on average. Its competing phases and elements may have used any of our builds. Put on one zero, their energies agreed within 0.13 meV per atom in nine of ten, but about one magnetic run in fifty ended in another state."}, "notes": ["A learned potential took the relaxation's first steps, and DFT finished it. No distortion of lower symmetry was looked for, except any that an order of spins or orbitals brings, so the crystal may be unstable against one.", "The hull is built from a list of measured and predicted phases of these elements, in the same method. Most of those were relaxed by a learned potential and then loosely by DFT, which in a few left the potential's cell as it was.", "In our tests the cohesive energies of 22 transition metals missed by 0.4 eV per atom on average, and a compound carries its elements' errors in proportion.", "The states at the Fermi level are averaged over about 0.1 eV.", "A label such as Zn1 counts that element's sites, in the structure's order.", "The formation energy is relative to fcc Ag, hcp Zn and fcc Al.", "Our list of phases has no other structure of this formula, so none was compared."], "values": {"formation_energy_eV_per_atom": 0.055, "energy_above_hull_meV_per_atom": 82, "cohesive_energy_eV_per_atom": 1.92, "band_gap_eV": 0.0, "states_at_fermi_level_per_eV_per_atom": 0.21, "unenhanced_sommerfeld_coefficient_mJ_per_K2_per_mol_of_atoms": 0.5, "density_g_per_cm3": 6.97, "volume_Å3_per_atom": 15.72, "magnetic_order": "none", "dimensions_of_bonding": 3, "is_polar": false, "nearest_neighbours_Å": {"Zn–Zn": 2.55, "Zn–Al": 2.57, "Ag–Zn": 2.6}, "neighbours": {"Ag": "10 Zn at 2.60 to 3.16 Å and 2 Al at 3.00 Å", "Zn1": "3 Al (2 at 2.57 and 1 at 2.72 Å), 2 Ag at 2.60 Å and 6 Zn (2 at 2.63, 2 at 2.75 and 2 at 2.99 Å)", "Zn2": "8 Zn at 2.57 to 3.01 Å, 1 Al at 2.66 Å and 2 Ag at 2.67 and 2.94 Å", "Zn3": "8 Zn at 2.55 to 3.01 Å, 2 Ag at 2.78 and 3.16 Å and 2 Al at 2.86 and 2.88 Å", "Al": "9 Zn at 2.57 to 2.88 Å and 2 Ag at 3.00 Å"}, "lowest_mixture_of_other_formulas": [{"formula": "AgZn5", "space_group": "P-62m", "share_of_atoms": 0.857, "formation_energy_eV_per_atom": -0.032, "structure_is_from": "OQMD"}, {"formula": "Al", "share_of_atoms": 0.143}], "energy_above_that_mixture_meV_per_atom": 82}, "structure": {"cell": {"a": 8.602, "b": 10.506, "c": 5.089, "beta": 106.86}, "sites": [["Ag", "4c", 0.25, 0.25, 0], ["Zn", "4e", 0, 0.6124, 0.25], ["Zn", "8f", 0.0268, 0.1311, 0.5115], ["Zn", "8f", 0.2503, 0.0066, 0.3652], ["Al", "4e", 0, 0.3531, 0.25]], "relaxed_in": "r²SCAN", "before_relaxation": {"source": "a calculated one from the Alexandria database", "space_group": "C2/c", "cell": {"a": 9.03, "b": 10.361, "c": 5.275, "beta": 111.34}, "sites": [["Ag", "4c", 0.25, 0.25, 0], ["Zn", "4e", 0, 0.6093, 0.25], ["Zn", "8f", 0.0282, 0.1322, 0.5133], ["Zn", "8f", 0.2498, 0.015, 0.3623], ["Al", "4e", 0, 0.3532, 0.25]]}}, "notes_on_the_results": {"notes": ["No lower state came from starting with parallel spins."]}, "run_times": {"relaxation_and_ground_state": ["The learned potential PET-MAD, first guess at the structure, which DFT may not use (14 atoms): 11 s on 4 vCPUs (AMD EPYC).", "r²SCAN single point, 2 runs (14 atoms): 23 s (48 k-points, spin-polarised) and 35 s (168 k-points, light settings) on 4 vCPUs (Intel Xeon).", "r²SCAN single point, 3 runs (14 atoms): from 10 s to 16 s (both of those: 168 k-points, spin-polarised, light settings) on 16 vCPUs, summing to 40 s.", "r²SCAN relaxation, 2 runs (14 atoms): 29 s (200 k-points, 8 steps) and 37 s (490 k-points, 5 steps) on 16 vCPUs (Intel Xeon).", "r²SCAN single point with band energies (14 atoms, 216 k-points, bands at 320 k-points): 27 s on 16 vCPUs (Intel Xeon).", "Together these used 40 vCPU-minutes."]}}